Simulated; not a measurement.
{"formula": "CuAuSe4", "space_group": "P2_1/m", "property": "refractive index and optical absorption", "method": {"name": "r²SCAN by independent particles, moved to HSE06's gap, without excitons, local fields, phonons or spin–orbit coupling", "program": "dft", "known_error": "In our tests on 54 crystals with direct gaps over 1.2 eV, it missed the refractive index measured below the gap by 3% on average, while Abbe numbers were about a quarter too high, and absorption near the edge was often only half the measured."}, "notes": ["Local fields, which are strong in a molecule or a molecular ion, would lower the index most along its bonds, and can halve the birefringence. If p, d or f levels of Au form a band edge, spin–orbit coupling mixes them, which can brighten a weak or forbidden transition, though not one that parity forbids, and can shrink the spread between polarisations.", "The onsets share the error of HSE06's gap. In our tests on 80 compounds of Cu or Ag, HSE06 missed the measured gap by 0.35 eV on average, and was usually too narrow.", "Coordinates of k are in the reciprocal axes of the conventional cell.", "The remaining notes are on the crystal's structure and ground state.", "r²SCAN puts Cu's and Ag's filled d levels too high, so such a compound's gap is typically 0.6 to 1.1 eV too narrow, and can close."], "values": {"refractive_index_at_long_wavelengths": 3.83, "electronic_permittivity": 14.7, "refractive_index_at_589_nm": 4.39, "refractive_index_at_589_nm_by_polarisation": {"at 41° from a": 3.45, "along b": 4.57, "at 38° from c": 5.03}, "birefringence_at_long_wavelengths": 0.563, "birefringence_at_589_nm": 1.581, "abbe_number": null, "onset_of_direct_absorption_at_1_per_μm_eV": 1.24, "onset_above_band_gap_eV": 0.76, "onset_of_direct_absorption_at_10_per_μm_eV": 1.55, "direct_absorption_at_589_nm_per_μm": 52, "efficiency_of_an_ideal_solar_cell_0.5_μm_thick_by_direct_absorption_percent": 7.6}, "structure": {"cell": {"a": 4.488, "b": 7.453, "c": 8.124, "beta": 93.62}, "sites": [["Cu", "2e", 0.4605, 0.25, 0.3385], ["Au", "2a", 0, 0, 0], ["Se", "2e", 0.5676, 0.25, 0.632], ["Se", "2e", 0.6541, 0.25, 0.0675], ["Se", "4f", 0.1038, 0.4995, 0.3054]], "relaxed_in": "r²SCAN", "starting_structure": "a measured one from the Crystallography Open Database"}, "measured": ["The measured optical gap is about 0.52 eV, at room temperature, by diffuse reflectance, taken here to be of the form with space group P2_1/m (Park and Kanatzidis, Inorganic Chemistry, 2001).", "A measured optical gap includes the effect of vibrations, which usually narrow it, by as much as 1 eV in the widest gaps. The exciton's binding lowers it too, and only some calculations include that. It can lie above a calculated one where the gap is indirect or forbidden, or where it is read from a Tauc plot, which depends on the kind of transition that is assumed."], "ground_state": {"method": "r²SCAN", "program": "dft", "energy_above_hull_meV_per_atom": 0, "magnetic_order": "none"}, "notes_on_the_results": {"notes": ["Every transition is moved up by 0.49 eV, which makes the least direct gap 1.15 eV, as in HSE06. The band gap in HSE06 is 0.48 eV, and without phonons nothing is absorbed between the two.", "The transition across r²SCAN's least direct gap, at a point near k = (0, 0.17, 0), is weak: its Kane energy 2|p|²/m is 0.11 eV, as a mean over polarisations. The first transition at that point whose mean Kane energy is 1 eV or more lies 0.95 eV higher.", "Some polarisation reaches 1 per μm at 1.21 eV, and at 1.39 eV all of them do, a spread of 0.17 eV. The first polarisation lies along a and the last along b, 90° apart.", "Up to 8 eV, the mean ε₂, smoothed, has peaks of 21 at 2.1 eV and 7.4 at 6.1 eV.", "Light of 589 nm lies above the direct gap, so the index there is the real part of a complex one, which we haven't tested and which can change fast with the wavelength. The mean index doesn't rise from 656 nm to 486, where it is 4.88 and 3.36, so it has no Abbe number.", "Sunlight (AM1.5G) offers 66.8 mA/cm² above the band gap of 0.48 eV, of which a film 500 nm thick on a mirror, with no reflection at its front, absorbs 38.6 by direct transitions. With only the radiative loss of a perfect absorber with that gap, a film's efficiency would be 7.6%. With so indirect a gap a real film also absorbs with a phonon's help, as silicon does, and could be far more efficient."]}, "run_times": {"this_property": ["HSE06 single point with band energies (12 atoms, 54 k-points, bands at 8 k-points): 53 s on 16 vCPUs (AMD EPYC).", "HSE06 single point (12 atoms, 54 k-points): 88 s on 16 vCPUs (AMD EPYC).", "r²SCAN single point with independent-particle optics, 2 runs (12 atoms, 128 k-points): 43 s (1 k-point for the optics, 18 empty bands) and 31 min (51 empty bands) on 4 vCPUs (AMD EPYC).", "Together these used 2.7 vCPU-hours."]}}